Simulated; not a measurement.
{"material": "amorphous SiO₂/largely crystalline HfO₂ with an oxide layer of 50% Lu and 50% Pa", "family": "dipole layers between amorphous silica and largely crystalline hafnia", "design": {"dopant": "Lu", "codopant": "Pa", "share": 50}, "added_cations_1e14_per_cm2": {"Lu": 3.63, "Pa": 3.63}, "method": "Learned potentials made this structure. NEP89 quenched the two films, and PET-MAD relaxed them, and then, with every mass set to 25 u, melted the middle of the stack at 5000 K, held it at 3200 K for 4.5 ps, cooled it to 1400 K in 9 ps and then to 100 K, and relaxed it. r²SCAN at 500 eV (PAW, Γ point, dipole correction) then relaxed it for up to 12 steps, towards 0.12 eV/Å. Atoms tagged 0 stayed where the potentials put them, and those tagged 2 moved as one body. The undoped stacks' and crystalline oxides' values were calculated beforehand in the DFT code, with the same PAW files. A threshold shift is the vacuum step of a blank, which is the same stack with a layer of HfO₂, less this stack's.", "check_against_measurements": "This method missed its check: for six elements, differences between mean shifts were 0.32 V off, where 0.25 was allowed and predicting no change gives 0.44. That supports a large change's direction, and not its size. The other quantities are unchecked. No measured shift was compared for Lu. No measured shift was compared for Pa.", "limits": "There is no silicon channel, gate metal or fixed charge, and the layer was put at the interface by hand. The potentials have no explicit long-range electrostatics. PET-MAD's energies favour large dipoles more than r²SCAN's do, so it probably exaggerates differences between layers. The slab's free faces can set its gap. The melt's height is fixed by an assumed volume for each oxide, which the added thickness mostly repeats.", "note": "This is one small glass. Its step scatters from glass to glass by 0.6 to 1.2 V, depending on the layer, so only the mean of many is a prediction. A state's shares are as the DFT code divides it among the atoms, and another division would give other shares.", "zero_of_the_shifts": "The blank only adds HfO₂ to HfO₂, which should shift nothing, yet its vacuum step lies 0.26 ± 0.05 V from that of the stack with no layer, for an unknown cause. So the zero of these shifts is unsure by about that much, and those from the blank were mostly more negative than the measured ones.", "threshold_shift_of_all_cells_V": {"mean": 0.011, "standard_error": 0.061, "cells": 128, "mean_from_the_stack_with_no_layer": 0.276}, "r2SCAN": {"vacuum_step_hafnia_less_silica_eV": -1.224, "slab_gap_eV": 2.787, "highest_filled_state_shares": {"O": 0.94, "Si": 0.01, "Hf": 0.02, "Lu": 0.0, "Pa": 0.03}, "lowest_empty_state_shares": {"O": 0.09, "Si": 0.0, "Hf": 0.01, "Lu": 0.0, "Pa": 0.9}, "threshold_shift_V": -0.066, "largest_force_left_eV_per_angstrom": 0.404, "dopants": {"Lu": {"effective_coordination_number": 5.23, "oxygen_bond_angstrom": 2.213, "share_of_its_oxygens_on_Si": 0.28, "share_of_its_oxygens_on_Hf": 0.67}, "Pa": {"effective_coordination_number": 5.6, "oxygen_bond_angstrom": 2.188, "share_of_its_oxygens_on_Si": 0.46, "share_of_its_oxygens_on_Hf": 0.54}}, "Si_O_Si_bridges": 40, "oxygens_on_one_Si": 17, "O_O_bonds": 0}, "structure_from_the_learned_potentials": {"cell_angstrom": [10.5, 10.5, 29.0], "elements": "O Si O Si O O O Si Si Si Si O O O O O O O Si O O O O O O O O Si Si O O O Si Si Si Si O O O O O Si O Si Si O O Si O O O Si Si Si O O Si O O O O O O O O O O Si Si O O Si O O O Hf Hf O O O O Hf Hf O O Hf O O O Hf Hf O Hf O O O O O O Hf Hf Hf O Hf Hf O O O O O O O O O Hf Hf Hf O O O O Hf Hf O O O Hf O O Hf O Hf Hf O Hf O O O O Hf O O O O Lu O Lu Pa O Pa O O O Pa O O O Pa O Lu O O O O Lu O O O", "tags": "000111001000100001110011001000101100001100001110000111111100111110111110122111221122221221111121112222111211111111122221222222111121212122122222111111111111111111111111", "positions_angstrom": [[5.39, 8.342, 5.708], [2.246, 3.444, 5.792], [2.34, 6.485, 7.776], [3.627, 8.946, 10.88], [8.747, 5.058, 10.465], [6.175, 1.776, 15.127], [1.194, 2.421, 5.074], [0.856, 8.887, 6.29], [7.84, 3.864, 9.777], [4.861, 2.137, 6.406], [2.404, 6.354, 6.147], [0.125, 1.775, 7.399], [9.764, 9.231, 10.205], [1.341, 10.381, 5.853], [5.27, 7.155, 8.023], [6.27, 3.005, 6.418], [5.158, 4.375, 8.267], [3.908, 2.72, 10.365], [2.748, 1.59, 10.658], [9.641, 0.834, 11.731], [3.773, 2.955, 5.499], [7.704, 4.504, 8.302], [7.787, 4.095, 15.809], [4.547, 3.272, 13.559], [3.962, 6.274, 5.778], [1.108, 8.76, 7.888], [2.529, 8.136, 9.952], [6.443, 4.4, 7.271], [5.823, 9.786, 6.322], [7.312, 9.922, 5.733], [7.58, 0.131, 10.213], [1.628, 7.661, 5.552], [7.788, 9.34, 13.946], [1.497, 5.409, 15.432], [0.986, 2.712, 8.379], [5.941, 8.342, 8.879], [6.418, 5.698, 6.279], [5.719, 9.681, 7.95], [3.458, 0.116, 10.698], [8.748, 9.058, 12.65], [4.353, 1.982, 7.957], [0.433, 1.247, 5.896], [5.031, 0.62, 5.848], [8.786, 10.09, 6.285], [9.968, 9.69, 11.783], [5.104, 8.553, 10.242], [3.714, 8.697, 12.472], [1.553, 7.498, 8.789], [9.752, 8.802, 6.022], [9.444, 0.815, 5.434], [1.853, 4.984, 5.457], [4.43, 4.63, 14.509], [10.391, 5.066, 10.162], [1.142, 2.367, 16.386], [0.913, 9.351, 12.343], [2.865, 5.221, 14.555], [8.212, 1.327, 11.102], [6.341, 3.165, 10.015], [0.121, 3.906, 9.026], [8.699, 10.322, 7.901], [7.538, 8.23, 9.129], [8.311, 0.13, 14.775], [6.226, 9.729, 13.464], [0.456, 6.503, 9.57], [1.609, 1.757, 9.53], [2.088, 3.343, 7.391], [0.556, 4.5, 11.541], [8.445, 9.576, 9.321], [4.922, 3.027, 9.151], [8.701, 2.549, 10.175], [7.106, 1.677, 12.228], [5.295, 6.881, 6.422], [3.482, 0.538, 20.002], [7.659, 0.571, 23.922], [7.331, 9.321, 22.108], [4.6, 2.264, 19.735], [4.708, 9.378, 19.708], [6.399, 5.79, 18.197], [10.1, 0.576, 23.871], [4.802, 9.327, 21.912], [3.425, 3.996, 19.867], [1.881, 4.408, 18.558], [0.968, 4.071, 22.397], [2.408, 4.07, 23.924], [4.849, 7.575, 23.87], [8.804, 5.821, 23.497], [5.968, 3.947, 20.186], [7.659, 4.071, 23.926], [2.081, 2.321, 22.109], [9.946, 2.37, 19.764], [10.368, 8.035, 16.838], [8.792, 4.006, 19.33], [7.343, 0.505, 18.46], [6.056, 0.645, 20.217], [2.409, 0.57, 23.923], [3.281, 2.134, 17.975], [5.387, 5.822, 14.024], [8.755, 0.665, 19.857], [7.331, 2.322, 22.11], [3.553, 5.82, 23.498], [3.554, 9.319, 23.497], [6.218, 4.072, 22.398], [1.419, 4.211, 16.575], [9.769, 5.903, 19.868], [9.871, 9.192, 19.755], [2.081, 9.321, 22.109], [3.63, 7.692, 19.298], [8.882, 6.732, 16.599], [8.64, 7.47, 19.444], [0.557, 5.898, 18.442], [0.741, 0.568, 20.148], [5.815, 2.09, 18.031], [6.092, 9.468, 18.233], [10.282, 2.613, 15.556], [4.312, 2.142, 16.186], [0.967, 0.571, 22.398], [8.805, 2.321, 23.499], [10.1, 4.076, 23.868], [10.054, 2.328, 21.913], [5.937, 7.63, 20.302], [7.659, 7.571, 23.923], [0.968, 7.571, 22.395], [8.804, 9.321, 23.498], [2.408, 7.569, 23.921], [10.052, 9.33, 21.912], [10.052, 5.83, 21.912], [3.358, 7.708, 17.141], [8.749, 9.388, 17.833], [3.369, 5.69, 17.902], [2.025, 0.403, 18.477], [2.081, 5.82, 22.109], [8.329, 2.114, 15.279], [6.218, 7.571, 22.397], [1.34, 0.681, 16.556], [6.218, 0.57, 22.397], [0.829, 9.1, 18.304], [7.331, 5.82, 22.111], [10.1, 7.576, 23.868], [0.492, 7.588, 20.415], [3.554, 2.32, 23.499], [4.803, 2.327, 21.915], [4.849, 4.075, 23.87], [4.849, 0.572, 23.869], [4.802, 5.83, 21.914], [7.158, 7.702, 17.601], [0.507, 0.995, 13.869], [7.188, 3.848, 17.841], [5.296, 1.264, 13.208], [4.768, 4.035, 16.013], [0.453, 2.96, 13.094], [2.202, 1.958, 12.129], [3.076, 8.549, 15.164], [3.465, 9.655, 17.828], [1.798, 9.984, 14.318], [5.157, 7.599, 16.432], [2.456, 2.47, 15.366], [0.162, 5.303, 14.511], [4.804, 5.823, 19.633], [8.979, 3.187, 13.471], [5.034, 7.915, 14.199], [8.293, 1.884, 17.328], [0.763, 2.482, 18.14], [0.704, 4.021, 20.295], [0.146, 8.907, 15.172], [8.517, 5.742, 14.779], [3.935, 0.595, 14.6], [1.534, 6.833, 16.262], [7.48, 7.864, 14.61]]}, "structure_after_r2SCAN": {"cell_angstrom": [10.5, 10.5, 29.0], "elements": "O Si O Si O O O Si Si Si Si O O O O O O O Si O O O O O O O O Si Si O O O Si Si Si Si O O O O O Si O Si Si O O Si O O O Si Si Si O O Si O O O O O O O O O O Si Si O O Si O O O Hf Hf O O O O Hf Hf O O Hf O O O Hf Hf O Hf O O O O O O Hf Hf Hf O Hf Hf O O O O O O O O O Hf Hf Hf O O O O Hf Hf O O O Hf O O Hf O Hf Hf O Hf O O O O Hf O O O O Lu O Lu Pa O Pa O O O Pa O O O Pa O Lu O O O O Lu O O O", "tags": "000111001000100001110011001000101100001100001110000111111100111110111110122111221122221221111121112222111211111111122221222222111121212122122222111111111111111111111111", "positions_angstrom": [[5.39, 8.342, 5.708], [2.246, 3.444, 5.792], [2.34, 6.485, 7.776], [3.634, 8.967, 10.756], [8.791, 4.98, 10.502], [6.309, 2.142, 14.739], [1.194, 2.421, 5.074], [0.856, 8.887, 6.29], [7.873, 3.836, 9.744], [4.861, 2.137, 6.406], [2.404, 6.354, 6.147], [0.125, 1.775, 7.399], [9.718, 9.115, 10.156], [1.341, 10.381, 5.853], [5.27, 7.155, 8.023], [6.27, 3.005, 6.418], [5.158, 4.375, 8.267], [3.968, 2.642, 10.357], [2.822, 1.467, 10.558], [9.671, 0.793, 11.502], [3.773, 2.955, 5.499], [7.704, 4.504, 8.302], [7.915, 4.264, 15.61], [4.696, 3.65, 13.19], [3.962, 6.274, 5.778], [1.108, 8.76, 7.888], [2.545, 8.049, 9.954], [6.443, 4.4, 7.271], [5.823, 9.786, 6.322], [7.312, 9.922, 5.733], [7.532, 0.085, 10.178], [1.628, 7.661, 5.552], [7.717, 9.646, 13.791], [1.741, 5.633, 15.214], [0.986, 2.712, 8.379], [5.941, 8.342, 8.879], [6.418, 5.698, 6.279], [5.719, 9.681, 7.95], [3.461, 0.022, 10.236], [8.755, 9.1, 12.633], [4.353, 1.982, 7.957], [0.433, 1.247, 5.896], [5.031, 0.62, 5.848], [8.786, 10.09, 6.285], [9.955, 9.686, 11.681], [5.13, 8.49, 10.26], [3.654, 8.972, 12.374], [1.553, 7.498, 8.789], [9.752, 8.802, 6.022], [9.444, 0.815, 5.434], [1.853, 4.984, 5.457], [4.628, 4.946, 14.22], [10.431, 5.074, 10.136], [1.339, 2.618, 16.081], [0.933, 9.405, 12.174], [3.11, 5.624, 14.318], [8.261, 1.321, 10.941], [6.348, 3.198, 10.032], [0.121, 3.906, 9.026], [8.699, 10.322, 7.901], [7.532, 8.187, 9.08], [8.336, 0.37, 14.611], [6.23, 10.051, 13.149], [0.419, 6.521, 9.526], [1.593, 1.822, 9.588], [2.088, 3.343, 7.391], [0.739, 4.56, 11.446], [8.42, 9.534, 9.288], [4.95, 3.023, 9.139], [8.687, 2.455, 9.886], [7.301, 1.859, 12.119], [5.295, 6.881, 6.422], [3.682, 0.775, 19.658], [7.863, 0.723, 23.555], [7.535, 9.473, 21.742], [4.788, 2.472, 19.409], [4.93, 9.578, 19.346], [6.596, 5.976, 17.839], [10.304, 0.728, 23.504], [5.006, 9.48, 21.545], [3.667, 4.214, 19.63], [2.119, 4.501, 18.312], [1.172, 4.223, 22.03], [2.612, 4.222, 23.557], [5.053, 7.728, 23.504], [9.009, 5.974, 23.13], [6.199, 4.093, 19.759], [7.863, 4.223, 23.559], [2.286, 2.473, 21.742], [10.118, 2.511, 19.43], [10.42, 8.338, 16.429], [8.993, 4.167, 19.044], [7.586, 0.591, 18.084], [6.271, 0.815, 19.822], [2.613, 0.722, 23.556], [3.374, 2.496, 17.657], [5.617, 6.127, 13.778], [8.976, 0.759, 19.495], [7.535, 2.475, 21.743], [3.757, 5.973, 23.131], [3.758, 9.472, 23.13], [6.422, 4.225, 22.032], [1.731, 4.384, 16.305], [9.966, 6.068, 19.496], [10.126, 9.322, 19.396], [2.285, 9.473, 21.742], [3.79, 7.925, 19.042], [9.078, 6.947, 16.016], [8.932, 7.664, 18.972], [0.744, 5.938, 18.109], [0.957, 0.73, 19.799], [5.898, 2.224, 17.604], [6.308, 9.579, 17.85], [10.406, 2.848, 15.386], [4.544, 2.366, 15.945], [1.172, 0.724, 22.031], [9.009, 2.474, 23.132], [10.304, 4.229, 23.501], [10.258, 2.48, 21.546], [6.133, 7.801, 19.94], [7.864, 7.723, 23.556], [1.173, 7.724, 22.028], [9.008, 9.473, 23.131], [2.613, 7.722, 23.554], [10.257, 9.483, 21.545], [10.256, 5.982, 21.545], [3.338, 7.955, 16.947], [8.948, 9.587, 17.373], [3.492, 5.913, 17.68], [2.228, 0.618, 18.156], [2.285, 5.972, 21.742], [8.459, 2.34, 14.99], [6.422, 7.724, 22.03], [1.713, 0.966, 16.176], [6.422, 0.723, 22.03], [1.072, 9.294, 17.897], [7.536, 5.973, 21.744], [10.304, 7.728, 23.501], [0.732, 7.74, 20.036], [3.758, 2.472, 23.132], [5.008, 2.479, 21.548], [5.053, 4.228, 23.503], [5.054, 0.725, 23.502], [5.006, 5.982, 21.547], [7.224, 7.84, 16.965], [0.462, 1.229, 13.579], [7.352, 3.994, 17.657], [5.353, 1.63, 12.902], [4.857, 4.261, 15.699], [0.771, 3.172, 13.136], [2.587, 1.584, 12.154], [3.152, 8.915, 15.001], [3.707, 9.909, 17.564], [1.975, 10.25, 13.926], [5.101, 7.697, 16.216], [2.387, 2.809, 14.736], [0.466, 5.357, 14.25], [5.014, 6.051, 19.266], [9.183, 3.524, 13.338], [5.063, 8.2, 14.045], [8.434, 2.062, 17.043], [0.907, 2.627, 17.81], [0.919, 4.113, 19.967], [0.341, 9.264, 14.842], [8.765, 5.615, 14.386], [4.137, 0.954, 14.44], [1.622, 7.059, 15.979], [7.23, 8.373, 14.68]]}, "run_times": ["melt and quench of 2 cells with the learned potential PET-MAD, 64 runs (168 atoms): 2,762 to 5,632 s each on 4 vCPUs (AMD EPYC, Intel Xeon).", "r²SCAN relaxation, 128 runs (168 atoms): 359 to 2,607 s each on 16 vCPUs (AMD EPYC, Intel Xeon).", "HSE06 single point, 4 runs (168 atoms): 468 to 1,078 s each on 16 vCPUs (AMD EPYC, Intel Xeon)."]}